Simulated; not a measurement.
{"series": "the step X–H → bare X + H in a nearby bond, in a cell of charge +1 (X is the site's own atom), at the dangling bonds in a stack of SiO₂ on Si(001) (model 3)", "what_changes": "the site", "about": "These values are gathered from the members' own records, and the series may have further members that aren't given here. A pair of members is compared in the methods that have both. The methods disagree on it if two put it in opposite orders, each by more than any stated margin, and it's otherwise too close to tell if one is within that margin. Signs are counted likewise. A percentage is null where the mean size is within the margin. Agreement between methods doesn't show that they're right.", "quantities": [{"quantity": "the reverse barrier, in eV", "methods_and_checks": ["Plane-wave PAW DFT, with waves that fade out about a cutoff of 510 eV and end at 561, the one k-point (¼, ¼, ¼) and 0.01 eV of Gaussian smearing. A learned potential proposed each route, and r²SCAN and HSE06 each relaxed its ends and its elastic band, unless a member's note says otherwise. The other hybrids are single points on HSE06's path, and the other functionals on r²SCAN's. Each member has its own lowest route, so the partner atoms can differ, as well as what the series changes. A route has a start and an end. Each is this route's own local minimum, with the reactants or the products side by side, and their lowest form can lie well under it. Against 10 measured activation energies of H₂'s reaction with dangling bonds and of the H's loss, with zero-point terms, HSE06 was 0.35 eV off on average (16% of their size). That missed our marks, but beat predicting no change between like cases. The others' mean misses were: HISS 0.36 eV (17%), r²SCAN 0.39 eV (18%). At the Si and Ge of a channel, its barriers counted from H₂ in the gas were on average 0.33 eV too low (21%), and its energies to free an H atom 0.48 eV too high (18%). Some of the measured barriers count from H₂ dissolved in the oxide, which could move that first error by 0.1 eV (6%) either way. Those are all in Si, SiGe, SiC or SiO₂, and no other material's, passivant's or step's energy was checked. For SiO₂ on Si(001) (model 3), the HSE06 barrier for holes from Si into amorphous SiO₂, as a mean over its interfaces, is 0.69 eV (15%) under the median of 4 laboratories' measurements. For SiO₂ on Si(001) (model 3), the HSE06 barrier for electrons from the valence edge of Si into amorphous SiO₂, as a mean over its interfaces, is 0.55 eV (13%) under the median of 2 laboratories' measurements. On SiO₂ on Si(001) (model 3): The disorder of so small a cell leaves a built-in field of about 0.5 V/nm in the film, in HSE06, which shifts its levels with depth."], "members": [{"member": "a dangling bond on Si, backed by three Si (a model of the Pb1 centre), at H109, 1.0 Å into the Si from interface 1, Si(001) under SiO₂", "HSE06": 0.51, "HISS": 0.64, "r²SCAN": 0.5}, {"member": "a dangling bond on Si, backed by two Si and one O, at H111, 0.7 Å into the Si from interface 2, Si(001) under SiO₂", "HSE06": 0.73, "HISS": 0.86, "r²SCAN": 0.71}], "agreement": {"margin": 0.05, "all methods": {"on_each_member's_sign": {"agree": 2, "disagree": 0}, "on_each_pair's_order": {"agree": 1, "disagree": 0}}, "HISS against HSE06": {"on_each_member's_sign": {"agree": 2, "disagree": 0}, "on_each_pair's_order": {"agree": 1, "disagree": 0}, "mean_difference": 0.13, "mean_absolute_difference_as_percent_of_the_mean_size": 21.0, "mean_absolute_difference_in_changes_between_members_as_percent_of_their_mean_size": 0.0}, "r²SCAN against HSE06": {"on_each_member's_sign": {"agree": 2, "disagree": 0}, "on_each_pair's_order": {"agree": 1, "disagree": 0}, "mean_difference": -0.015, "mean_absolute_difference_as_percent_of_the_mean_size": 2.4, "mean_absolute_difference_in_changes_between_members_as_percent_of_their_mean_size": 4.5}}}, {"quantity": "the top's height over the separated reactants, with the site neutral, any molecule in the gas and any carrier at the band edge of Si, in eV", "methods_and_checks": ["Plane-wave PAW DFT, with waves that fade out about a cutoff of 510 eV and end at 561, the one k-point (¼, ¼, ¼) and 0.01 eV of Gaussian smearing. A learned potential proposed each route, and r²SCAN and HSE06 each relaxed its ends and its elastic band, unless a member's note says otherwise. The other hybrids are single points on HSE06's path, and the other functionals on r²SCAN's. Each member has its own lowest route, so the partner atoms can differ, as well as what the series changes. A route has a start and an end. Each is this route's own local minimum, with the reactants or the products side by side, and their lowest form can lie well under it. Against 10 measured activation energies of H₂'s reaction with dangling bonds and of the H's loss, with zero-point terms, HSE06 was 0.35 eV off on average (16% of their size). That missed our marks, but beat predicting no change between like cases. The others' mean misses were: HISS 0.36 eV (17%), r²SCAN 0.39 eV (18%). At the Si and Ge of a channel, its barriers counted from H₂ in the gas were on average 0.33 eV too low (21%), and its energies to free an H atom 0.48 eV too high (18%). Some of the measured barriers count from H₂ dissolved in the oxide, which could move that first error by 0.1 eV (6%) either way. Those are all in Si, SiGe, SiC or SiO₂, and no other material's, passivant's or step's energy was checked. For SiO₂ on Si(001) (model 3), the HSE06 barrier for holes from Si into amorphous SiO₂, as a mean over its interfaces, is 0.69 eV (15%) under the median of 4 laboratories' measurements. For SiO₂ on Si(001) (model 3), the HSE06 barrier for electrons from the valence edge of Si into amorphous SiO₂, as a mean over its interfaces, is 0.55 eV (13%) under the median of 2 laboratories' measurements. On SiO₂ on Si(001) (model 3): The disorder of so small a cell leaves a built-in field of about 0.5 V/nm in the film, in HSE06, which shifts its levels with depth."], "members": [{"member": "a dangling bond on Si, backed by three Si (a model of the Pb1 centre), at H109, 1.0 Å into the Si from interface 1, Si(001) under SiO₂", "HSE06": 2.2, "HISS": 2.2, "r²SCAN": 2.31}, {"member": "a dangling bond on Si, backed by two Si and one O, at H111, 0.7 Å into the Si from interface 2, Si(001) under SiO₂", "HSE06": 2.34, "HISS": 2.36, "r²SCAN": 2.46}], "agreement": {"margin": 0.05, "all methods": {"on_each_member's_sign": {"agree": 2, "disagree": 0}, "on_each_pair's_order": {"agree": 1, "disagree": 0}}, "HISS against HSE06": {"on_each_member's_sign": {"agree": 2, "disagree": 0}, "on_each_pair's_order": {"agree": 1, "disagree": 0}, "mean_difference": 0.01, "mean_absolute_difference_as_percent_of_the_mean_size": 0.4, "mean_absolute_difference_in_changes_between_members_as_percent_of_their_mean_size": 14.3}, "r²SCAN against HSE06": {"on_each_member's_sign": {"agree": 2, "disagree": 0}, "on_each_pair's_order": {"agree": 1, "disagree": 0}, "mean_difference": 0.115, "mean_absolute_difference_as_percent_of_the_mean_size": 5.1, "mean_absolute_difference_in_changes_between_members_as_percent_of_their_mean_size": 7.1}}}]}